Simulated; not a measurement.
{"film": "amorphous Ga–Sn oxide (Ga:Sn = 1:1)", "defect": "one added H", "series": "Added H atoms in amorphous Ga–Sn oxide (Ga:Sn = 1:1), from site to site", "method": "Plane-wave PAW DFT in our DFT code, at the one k-point (¼, ¼, ¼) and at the film's own fixed lattice. r²SCAN found the structures, with the middle of a smooth cutoff at 330 eV in the searches and then at 540 eV. HSE06, DD-PBE0 and HISS are single points at those structures, at 510 eV. DD-PBE0 has 1/ε∞ = 0.279 of exact exchange, by the film's calculated ε∞, and HISS is a double range-separated hybrid. An even number of electrons was relaxed without spin, and then tested for a lower magnetic state in r²SCAN, but in the hybrids only at saddles with a narrow gap. \"HSE06, relaxed\" is no single point, but has each structure converged again in HSE06. At each charge DFT relaxed starting structures about the site, and for a full shell that stayed there a learned potential proposed more. The lowest form at the site was taken, which needn't be the lowest in the cell. Where hops were searched, it then settled, step by step, into any lower minimum that it reaches with its electrons kept, either over less than 0.2 eV or, if that minimum is no hop away, by a way no higher than its lowest hop. Values are for the settled form unless they say otherwise. H was searched throughout one sphere, of radius 3.5 Å about an O, so its forms lie at different places. At +1 it's a hydroxyl. At −1 it was searched as H⁻ on metal, and separately as a hydroxyl beside two electrons that metals trap within 4.2 Å of the H, and a level takes the lower of those in each method unless it says otherwise. That second search mostly began by drawing two metals together as the O between them made way, or by making room for a lone pair on any Sn, Sb or Ge. It had no learned potential, hops or settling, so how fast its form arises is unknown, and charge 0 wasn't started from it. A hop moves an O or H by over 1.5 Å to another site, or changes what an H is bonded to. It keeps any trapped electrons at every minimum and saddle on its way, and in r²SCAN has a barrier back of at least 0.15 eV. Its barrier is r²SCAN's highest saddle over the start, with no zero-point energy or correction for images. Where it has several, those within 0.1 eV of that one were tested too, and some lower ones, as where its prefactor is large. Its rate adds the waiting time over any of them that lengthens the wait by a quarter or more in some method. An untested one may still be the slowest. A rate is along that one way, and counts no time in any minimum but the start. A hop's end may fall further. A single hop may be undone, so these aren't the activation energies of diffusion. Climbing-image nudged elastic bands (NEBs) ran towards the likeliest neighbouring minima. A saddle was sought at each hump, and any that converged was relaxed down both sides, until saddles, or NEBs with no hump, joined the two ends, or a few rounds had run. The lowest hops found are given, with each sort of end in turn. Rates are from harmonic transition-state theory with quantum modes and no thermal expansion, times Skodje and Truhlar's tunnelling factor for a parabolic barrier. A prefactor is one saddle's rate divided by exp(−barrier/kT), so it includes the zero-point energy, which the barrier leaves out. Every method's rate has r²SCAN's prefactor, in which any other mode within 15 cm⁻¹ of zero counts as 15. The modes are the whole cell's, at the lower cutoff. Structures and charges are r²SCAN's. A metal counts as bonded to O and to H within 2.35 and 2.2 Å for Ga and 2.6 and 2.35 Å for Sn. A bond to O is broken or made if it passes that by 0.15 Å on both sides. Coordinates are in Å from the O, the vacant site, the H or the middle of two H.", "film's_making": "The film is modelled by 6 cubic and periodic cells of 154 atoms, with no surface and no hydrogen of their own. They're fully oxidised (Ga at +3, Sn at +4), so no cation dopes them, and they have no carriers. A learned potential cooled each from a melt, at 30 K/ps from 1,900 to 700 K, at no pressure. Its cations began mixed at random, and cells so small can't show whether they would separate. r²SCAN relaxed the cells to zero pressure, though a cube keeps a shear stress, mostly of 1 to 2 GPa, and aged them: it put a vacancy (neutral, and +2) or a proton at each O, or a hydride beside each metal atom, relaxed, undid that and relaxed again, and kept forms that were over 0.04 eV lower with no O–O or metal–metal bond. A wider search can still find lower ones. A sputtered or ALD film isn't made so, and its structure may differ.", "known_errors": "A random sample of defects was repeated, across some tens of amorphous oxides of In or Sn with various other cations. At the same structures, 55 r²SCAN barriers differed in VASP by 0.04 eV (root mean square; 5% of their mean). Against the RPA at the same structures, 227 barriers differed by 14% of their mean in r²SCAN, 8% in HSE06, 7% in DD-PBE0 and 18% in HISS (root mean squares). On average r²SCAN's were 7% lower, and HISS's 7% higher. The following tests are of the same methods in amorphous In–Ga–Zn oxides, and not in this film. At 34 sites r²SCAN's search was repeated with twice the effort and another seed. Of their 50 lowest barriers, 37 stayed within 0.05 eV. The rest moved by a median of 24%, and three several-fold, mostly as the defect began in another form. At the full cutoff and with opposite finite differences, 12 hops' r²SCAN prefactors moved by 0.08 of a decade (root mean square; 20%), but the harmonic approximation itself wasn't tested. Converged again in cells eight times as large, in r²SCAN at the lower cutoff, 61 barriers moved by 0.10 eV (root mean square; 12% of their mean), and most where the defect rearranges the film widely. Nine more had saddles whose filled level lay over r²SCAN's conduction edge or within 0.3 eV of it, and at least four of those ionised. Even with their electrons kept at the defect, the nine fell by 25% on average (17% in HSE06 at those structures), and two by over 75%. ", "lab_check": "Nothing that this method gives for defects in this film has been checked against measurements. Against six measured amorphous oxides with Sn or Mg, HSE06's gaps were on average 31% too narrow, and HISS's and DD-PBE0's 12 and 15% off (root mean squares). What follows is of the same method in oxides of In, Ga and Zn alone. We found no measurement of single hops in a film, or of H⁻'s, so only H⁺'s long-range diffusion was tested. For H⁺ in crystalline In₂O₃, HSE06's diffusivity at 450 °C was 6 times the measured one, within our bar of 30 times, but its activation energy was 44% (0.21 eV) too high, which misses our bar of 25%. In amorphous InGaZnO₄, HSE06's diffusivity (a geometric mean of eight cells) was off from four measured ones by a factor of 12 (from the logarithms' root mean square), within the bar of 30, being about 12 times too low at 100 °C and 19 times too high at 400. Its activation energy was 54% (0.44 eV) over the slope through those four, which misses the bar of 25%, and the other methods' were 46 to 68% over. The search was widened after the first comparison, in which HSE06 had a factor of 14 and 61%. The four are from one study, by way of a later paper's figure, of films rich in H whose ratio we took to be 1:1:1, and don't lie on one line: deuterium's slope up to 200 °C is 0.89 eV, and H's from 300 °C is 1.29. In crystalline ZnO, where we set no bar as measured slopes disagree, HSE06's diffusivity at 300 °C was about 85 times two measured ones, which traps may lower. Models of films' anneals and transistors' drift that were built on like calculations have missed their tests against measurements.", "cell": {"atoms": "Ga28 Sn28 O98", "side_Å": 12.33, "film's_density_g/cm³": 5.95}, "site": "cell 4, site 136, an O that was chosen at random, apart from its cell's others", "charges": [{"charge": "+1", "start": {"hydrogen_is": "a hydroxyl", "hydrogen": [{"nearest_O_Å": 0.986, "next_O_Å": 1.79, "between_those_O_Å": 2.77, "nearest_O's_metals": "Ga at 1.98 Å (5 O), Sn at 2.12 Å (6 O)", "Bader_charge_e": 0.61}]}, "search": "19 relaxations at neighbouring places, 28 NEBs and 31 saddles", "hops": [{"hop": "the proton moves to another O", "saddles_on_the_way": 2, "H_moves_Å": [2.36], "film's_change": {"furthest_move": "O by 0.83 Å", "move_over_0.5_Å": "2 O and 1 Ga", "bonds_broken": "1 Ga–O", "bonds_made": "2 Ga–O"}, "saddle": {"its_unstable_mode_moves_most": "H", "hydrogen": [{"nearest_O_Å": 0.968, "next_O_Å": 2.1, "between_those_O_Å": 2.58, "nearest_O's_metals": "Sn at 2.04 Å (6 O), Sn at 2.06 Å (6 O)", "Bader_charge_e": 0.6}], "atoms_within_3.5_Å_of_the_moving_H_xyz": "H 0.00 0.00 0.00; O 0.51 -0.80 -0.20; O 1.32 1.60 0.31; O -2.23 -0.07 -0.33; O -0.42 1.18 -1.91; Sn 0.61 -0.67 -2.25; O -0.98 -0.75 2.10; Sn -0.49 -2.30 0.78; Ga -0.26 2.44 -0.55; O -1.05 2.14 1.24; Sn 0.60 1.57 2.31; Ga -2.77 0.19 1.41; O 2.52 0.13 -2.10; Sn -2.51 1.05 -1.96; O 0.41 -3.38 -0.66; O -2.06 -2.79 -0.44", "imaginary_wavenumber_cm⁻¹": 296}, "end": {"hydrogen_is": "a hydroxyl", "hydrogen": [{"nearest_O_Å": 1.004, "next_O_Å": 1.5, "between_those_O_Å": 2.49, "nearest_O's_metals": "Sn at 2.03 Å (6 O), Sn at 2.04 Å (6 O)", "Bader_charge_e": 0.64}]}, "end_over_the_start_eV": {"r²SCAN": 0.46, "HSE06": 0.52, "DD-PBE0": 0.54, "HISS": 0.66, "HSE06, relaxed": 0.53}, "barrier_eV": {"r²SCAN": 0.62, "HSE06": 0.68, "DD-PBE0": 0.7, "HISS": 0.81, "HSE06, relaxed": 0.69}, "barrier's_range_across_methods": {"eV": 0.18, "percent_of_their_mean": 26}, "zero-point_change_eV": -0.05, "rates": {"100 °C": {"prefactor_THz": 60.0, "log10_of_the_rate_per_second": {"r²SCAN": 5.3, "HSE06": 4.6, "DD-PBE0": 4.3, "HISS": 2.9, "HSE06, relaxed": 4.4}, "range_in_decades": 2.5, "H's_rate_over_D's": 1.2}, "250 °C": {"prefactor_THz": 52.0, "log10_of_the_rate_per_second": {"r²SCAN": 7.7, "HSE06": 7.2, "DD-PBE0": 7.0, "HISS": 5.9, "HSE06, relaxed": 7.0}, "range_in_decades": 1.8, "H's_rate_over_D's": 1.2}, "400 °C": {"prefactor_THz": 50.0, "log10_of_the_rate_per_second": {"r²SCAN": 9.0, "HSE06": 8.6, "DD-PBE0": 8.5, "HISS": 7.7, "HSE06, relaxed": 8.5}, "range_in_decades": 1.4, "H's_rate_over_D's": 1.2}}}, {"hop": "the proton moves to another O", "saddles_on_the_way": 3, "H_moves_Å": [2.38], "film's_change": {"furthest_move": "O by 0.81 Å", "move_over_0.5_Å": "1 O and 1 Ga", "bonds_broken": "3 Ga–O", "bonds_made": "2 Ga–O"}, "saddle": {"its_unstable_mode_moves_most": "H", "hydrogen": [{"nearest_O_Å": 1.248, "next_O_Å": 1.32, "between_those_O_Å": 2.55, "nearest_O's_metals": "Ga at 2.09 Å (6 O), Sn at 2.19 Å (6 O), Sn at 2.24 Å (6 O)", "Bader_charge_e": 0.61}], "atoms_within_3.5_Å_of_the_moving_H_xyz": "H 0.00 0.00 0.00; O 0.64 -0.60 -0.88; O -0.49 0.87 0.86; O -0.29 -1.71 1.20; Sn -0.76 2.38 -0.48; Sn 2.42 0.61 -0.52; O -0.66 1.26 -2.23; O 1.34 2.44 -0.43; Sn 0.51 -2.77 -0.32; O 2.45 0.34 1.43; O -2.75 -0.77 -0.39; Sn 1.41 -1.09 2.29; Ga 0.47 -0.14 -2.91; Sn -2.29 -1.56 1.38; Ga -0.93 1.26 2.80; O 2.18 -2.32 0.89; Ga -2.28 -1.37 -2.11; O 2.13 0.93 -2.51; O -2.74 2.04 -0.26; O -1.25 -2.96 -1.29", "imaginary_wavenumber_cm⁻¹": 1389}, "end": {"hydrogen_is": "a hydroxyl", "hydrogen": [{"nearest_O_Å": 0.982, "next_O_Å": 1.93, "between_those_O_Å": 2.52, "nearest_O's_metals": "Ga at 2.04 Å (6 O), Sn at 2.25 Å (6 O), Sn at 2.30 Å (6 O)", "Bader_charge_e": 0.61}]}, "end_over_the_start_eV": {"r²SCAN": 0.65, "HSE06": 0.71, "DD-PBE0": 0.74, "HISS": 0.85, "HSE06, relaxed": 0.69}, "barrier_eV": {"r²SCAN": 1.2, "HSE06": 1.32, "DD-PBE0": 1.37, "HISS": 1.57, "HSE06, relaxed": 1.26}, "barrier's_range_across_methods": {"eV": 0.36, "percent_of_their_mean": 27}, "zero-point_change_eV": -0.18, "rates": {"100 °C": {"prefactor_THz": 41000.0, "log10_of_the_rate_per_second": {"r²SCAN": 0.3, "HSE06": -1.2, "DD-PBE0": -1.8, "HISS": -4.5, "HSE06, relaxed": -0.4}, "range_in_decades": 4.9, "H's_rate_over_D's": 9.3}, "250 °C": {"prefactor_THz": 4800.0, "log10_of_the_rate_per_second": {"r²SCAN": 4.1, "HSE06": 3.0, "DD-PBE0": 2.5, "HISS": 0.6, "HSE06, relaxed": 3.5}, "range_in_decades": 3.5, "H's_rate_over_D's": 3.8}, "400 °C": {"prefactor_THz": 1900.0, "log10_of_the_rate_per_second": {"r²SCAN": 6.3, "HSE06": 5.4, "DD-PBE0": 5.1, "HISS": 3.6, "HSE06, relaxed": 5.8}, "range_in_decades": 2.7, "H's_rate_over_D's": 2.7}}, "notes": ["Its prefactor is unusually large, as the modes are much softer at the saddle. The harmonic rate may be too high, or another of its saddles may limit it."]}, {"hop": "the proton moves to another O", "saddles_on_the_way": 2, "H_moves_Å": [2.48], "film's_change": {"furthest_move": "Ga by 1.02 Å", "move_over_0.5_Å": "1 Ga and 1 O", "bonds_broken": "2 Ga–O and 1 Sn–O", "bonds_made": "2 Ga–O"}, "saddle": {"its_unstable_mode_moves_most": "H", "hydrogen": [{"nearest_O_Å": 0.989, "next_O_Å": 1.67, "between_those_O_Å": 2.48, "nearest_O's_metals": "Ga at 1.95 Å (5 O), Sn at 2.16 Å (6 O)", "Bader_charge_e": 0.57}], "atoms_within_3.5_Å_of_the_moving_H_xyz": "H 0.00 0.00 0.00; O 0.20 -0.93 -0.28; O -1.16 0.75 0.94; Ga -0.31 -1.08 1.60; O 1.52 1.08 1.13; Sn 0.00 0.07 -2.19; O 0.26 2.02 -1.07; O -1.94 -0.25 -1.78; Sn -0.03 2.46 1.13; Ga 2.33 1.27 -0.61; O 2.03 0.10 -1.99; Sn -2.86 0.75 -0.20; O 1.46 -1.88 2.13; O -1.17 -2.77 1.51", "imaginary_wavenumber_cm⁻¹": 380}, "end": {"hydrogen_is": "a hydroxyl", "hydrogen": [{"nearest_O_Å": 1.018, "next_O_Å": 1.49, "between_those_O_Å": 2.5, "nearest_O's_metals": "Sn at 2.04 Å (6 O), Sn at 2.04 Å (6 O)", "Bader_charge_e": 0.61}]}, "end_over_the_start_eV": {"r²SCAN": 1.04, "HSE06": 0.99, "DD-PBE0": 0.99, "HISS": 1.02, "HSE06, relaxed": 1.0}, "barrier_eV": {"r²SCAN": 1.31, "HSE06": 1.33, "DD-PBE0": 1.36, "HISS": 1.49, "HSE06, relaxed": 1.33}, "barrier's_range_across_methods": {"eV": 0.19, "percent_of_their_mean": 14}, "zero-point_change_eV": -0.06, "rates": {"100 °C": {"prefactor_THz": 160.0, "log10_of_the_rate_per_second": {"r²SCAN": -3.5, "HSE06": -3.8, "DD-PBE0": -4.1, "HISS": -6.0, "HSE06, relaxed": -3.8}, "range_in_decades": 2.5, "H's_rate_over_D's": 1.3}, "250 °C": {"prefactor_THz": 130.0, "log10_of_the_rate_per_second": {"r²SCAN": 1.5, "HSE06": 1.3, "DD-PBE0": 1.0, "HISS": -0.3, "HSE06, relaxed": 1.3}, "range_in_decades": 1.8, "H's_rate_over_D's": 1.3}, "400 °C": {"prefactor_THz": 130.0, "log10_of_the_rate_per_second": {"r²SCAN": 4.3, "HSE06": 4.1, "DD-PBE0": 3.9, "HISS": 2.9, "HSE06, relaxed": 4.1}, "range_in_decades": 1.4, "H's_rate_over_D's": 1.3}}}]}, {"charge": "−1", "start": {"hydrogen_is": "H on metal", "hydrogen": [{"nearest_O_Å": 2.224, "its_metals": "Ga at 1.59 Å (4 O), Ga at 1.65 Å (4 O)", "Bader_charge_e": -0.44}]}, "search": "22 relaxations at neighbouring places, 13 NEBs and 24 saddles", "ionising": "It can give electrons to the conduction band, as it becomes a hydroxyl. In r²SCAN the lowest such way found has its top 0.97 eV over the start. That is only an upper bound, and has no rate, since the band lies well over its true edge at this k-point.", "hops": [{"hop": "H moves among the metals", "saddles_on_the_way": 1, "H_moves_Å": [2.21], "film's_change": {"furthest_move": "O by 1.26 Å", "move_over_0.5_Å": "3 O and 1 Ga", "bonds_broken": "2 Ga–O and 1 Sn–O", "bonds_made": "2 Ga–O"}, "saddle": {"its_unstable_mode_moves_most": "H", "hydrogen": [{"nearest_O_Å": 1.953, "its_metals": "Ga at 1.53 Å (5 O)", "Bader_charge_e": -0.38}], "atoms_within_3.5_Å_of_the_moving_H_xyz": "H 0.00 0.00 0.00; Ga -0.94 0.93 0.78; O -0.15 -1.59 -1.12; O 2.28 0.07 0.19; Ga 1.41 -0.48 1.76; O -2.02 -0.78 1.18; Sn 1.77 -1.07 -1.40; O -0.21 2.52 0.08; O 0.32 0.86 2.40; O 0.63 -2.19 1.54; O -2.84 0.90 -0.56; Ga -1.24 -2.35 1.61; O -1.94 2.21 1.84; O 1.30 -0.34 -3.22", "imaginary_wavenumber_cm⁻¹": 122}, "end": {"hydrogen_is": "H on metal", "hydrogen": [{"nearest_O_Å": 2.228, "its_metals": "Ga at 1.64 Å (5 O), Sn at 2.26 Å (5 O)", "Bader_charge_e": -0.47}]}, "end_over_the_start_eV": {"r²SCAN": 0.44, "HSE06": 0.36, "DD-PBE0": 0.33, "HISS": 0.27, "HSE06, relaxed": 0.33}, "barrier_eV": {"r²SCAN": 0.63, "HSE06": 0.54, "DD-PBE0": 0.53, "HISS": 0.49, "HSE06, relaxed": 0.54}, "barrier's_range_across_methods": {"eV": 0.15, "percent_of_their_mean": 27}, "zero-point_change_eV": -0.01, "rates": {"100 °C": {"prefactor_THz": 15.0, "log10_of_the_rate_per_second": {"r²SCAN": 4.6, "HSE06": 5.8, "DD-PBE0": 6.1, "HISS": 6.6, "HSE06, relaxed": 5.9}, "range_in_decades": 2.0, "H's_rate_over_D's": 1.3}, "250 °C": {"prefactor_THz": 15.0, "log10_of_the_rate_per_second": {"r²SCAN": 7.1, "HSE06": 7.9, "DD-PBE0": 8.1, "HISS": 8.5, "HSE06, relaxed": 8.0}, "range_in_decades": 1.4, "H's_rate_over_D's": 1.2}, "400 °C": {"prefactor_THz": 15.0, "log10_of_the_rate_per_second": {"r²SCAN": 8.4, "HSE06": 9.1, "DD-PBE0": 9.2, "HISS": 9.5, "HSE06, relaxed": 9.2}, "range_in_decades": 1.1, "H's_rate_over_D's": 1.1}}}, {"hop": "H moves among the metals", "saddles_on_the_way": 1, "H_moves_Å": [3.13], "film's_change": {"furthest_move": "O by 1.44 Å", "move_over_0.5_Å": "3 O and 2 Ga", "bonds_broken": "3 Ga–O and 1 Sn–O", "bonds_made": "3 Ga–O"}, "saddle": {"its_unstable_mode_moves_most": "H", "hydrogen": [{"nearest_O_Å": 1.903, "its_metals": "Ga at 1.59 Å (4 O), Sn at 1.99 Å (5 O)", "Bader_charge_e": -0.39}], "atoms_within_3.5_Å_of_the_moving_H_xyz": "H 0.00 0.00 0.00; Ga 0.83 0.34 1.31; O -0.96 0.21 -1.63; Sn 1.11 0.11 -1.65; O -0.11 -1.50 1.42; O 1.81 1.30 -0.15; Ga -1.62 1.76 0.37; O -0.33 1.70 1.84; O 1.32 -1.90 -1.24; O -2.57 0.14 0.78; Ga -1.94 -1.48 1.42; O -0.86 3.27 -0.34; O 2.15 0.42 2.63", "imaginary_wavenumber_cm⁻¹": 249}, "end": {"hydrogen_is": "H on metal", "hydrogen": [{"nearest_O_Å": 2.465, "its_metals": "Ga at 1.56 Å (3 O), Sn at 2.14 Å (5 O)", "Bader_charge_e": -0.44}]}, "end_over_the_start_eV": {"r²SCAN": 0.28, "HSE06": 0.22, "DD-PBE0": 0.19, "HISS": 0.1, "HSE06, relaxed": 0.21}, "barrier_eV": {"r²SCAN": 1.52, "HSE06": 1.54, "DD-PBE0": 1.56, "HISS": 1.71, "HSE06, relaxed": 1.5}, "barrier's_range_across_methods": {"eV": 0.21, "percent_of_their_mean": 13}, "zero-point_change_eV": -0.05, "rates": {"100 °C": {"prefactor_THz": 240.0, "log10_of_the_rate_per_second": {"r²SCAN": -6.1, "HSE06": -6.4, "DD-PBE0": -6.7, "HISS": -8.7, "HSE06, relaxed": -5.9}, "range_in_decades": 2.8, "H's_rate_over_D's": 1.3}, "250 °C": {"prefactor_THz": 200.0, "log10_of_the_rate_per_second": {"r²SCAN": -0.3, "HSE06": -0.5, "DD-PBE0": -0.8, "HISS": -2.1, "HSE06, relaxed": -0.1}, "range_in_decades": 2.0, "H's_rate_over_D's": 1.2}, "400 °C": {"prefactor_THz": 190.0, "log10_of_the_rate_per_second": {"r²SCAN": 2.9, "HSE06": 2.7, "DD-PBE0": 2.6, "HISS": 1.5, "HSE06, relaxed": 3.0}, "range_in_decades": 1.6, "H's_rate_over_D's": 1.2}}}]}], "note_on_the_runs": "A run of rough relaxations has up to four, with the time of all and the steps of the longest.", "run_times": ["rough r²SCAN relaxations of a search, in our DFT code, 11 runs (155 atoms): 123 to 1,536 s each on 4 vCPUs (AMD EPYC, Intel Xeon).", "rough r²SCAN bands, with their saddles and descents, in our DFT code, 41 runs (155 atoms): 197 to 5,273 s each on 4 vCPUs (AMD EPYC, Intel Xeon).", "r²SCAN saddle search and single point, in our DFT code, 6 runs (155 atoms): 199 to 908 s each on 8 vCPUs (AMD EPYC, Intel Xeon).", "single points in HSE06, DD-PBE0, HISS, with the search for lower states, in our DFT code, 10 runs (155 atoms): 544 to 2,724 s each on 16 vCPUs (AMD EPYC, Intel Xeon).", "HSE06 saddle search and single point, in our DFT code, 5 runs (155 atoms): 487 to 1,772 s each on 16 vCPUs (AMD EPYC, Intel Xeon).", "r²SCAN relaxation and single point, in our DFT code, 5 runs (155 atoms): 130 to 541 s each on 8 vCPUs (AMD EPYC, Intel Xeon).", "HSE06 relaxation and single point, in our DFT code, 5 runs (155 atoms): 321 to 493 s each on 16 vCPUs (AMD EPYC, Intel Xeon).", "the whole cell's rough r²SCAN force constants, by finite differences, in our DFT code, 7 runs (155 atoms): 143 to 155 s each on one H100."]}